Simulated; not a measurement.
{"formula": "HfSnO4", "space_group": "I4_1/a", "property": "dielectric response", "method": {"name": "r²SCAN perturbation theory, at 0 K", "program": "dft"}, "notes": ["The indices and the reflectance, at normal incidence, hold well below the gap and above the vibrations, and the polarisability is by Clausius and Mossotti's relation. A single permittivity is a mean over directions, and the single index and the reflectance follow from the mean electronic permittivity. The principal indices are listed lowest first, and the birefringence is their spread.", "Tensors have x along a and y in the plane of a and b, and a Born tensor is that of the atom at its site's listed position, with a row for each direction of the field.", "The listed frequencies are harmonic, at Γ and transverse, with each degenerate set given once, and a negative one is imaginary. Stability away from Γ wasn't calculated.", "The values leave out spin–orbit coupling.", "The remaining notes are on the crystal's structure and ground state.", "The gap in r²SCAN is typically 20 to 30% too narrow, by our tests."], "values": {"static_permittivity": null, "electronic_permittivity": 4.62, "ionic_permittivity": null, "refractive_index": 2.15, "principal_refractive_indices": [2.092, 2.177, 2.177], "birefringence": 0.085, "reflectance_below_the_gap": 0.133, "electronic_polarisability_Å3_per_formula_unit": 8.86, "static_permittivity_tensor": null, "electronic_permittivity_tensor": [[4.74, 0, 0], [0, 4.74, 0], [0, 0, 4.37]], "born_charges_e": [{"site": "Hf", "mean": 5.2, "tensor": [[5.29, 0.01, 0], [-0.01, 5.29, 0], [0, 0, 5.03]]}, {"site": "Sn", "mean": 4.28, "tensor": [[4.38, -0.02, 0], [0.02, 4.38, 0], [0, 0, 4.08]]}, {"site": "O", "mean": -2.37, "tensor": [[-2.45, -0.42, -0.43], [-0.42, -2.39, 0.11], [-0.31, 0.13, -2.28]]}], "infrared_active_frequencies_cm-1": [-55, 53, 212, 222, 419, 426, 605, 653], "permittivity_that_each_adds": null, "other_optical_frequencies_cm-1": [78, 127, 202, 212, 217, 248, 319, 322, 359, 475, 550, 627, 687, 702, 734, 737], "highest_polar_longitudinal_frequency_cm-1": 737}, "structure": {"origin_choice": 2, "cell": {"a": 5.071, "c": 10.563}, "sites": [["Hf", "4a", 0, 0.25, 0.125], ["Sn", "4b", 0, 0.25, 0.625], ["O", "16f", 0.2072, 0.02, 0.2832]], "relaxed_in": "r²SCAN", "starting_structure": "a calculated one from the Open Quantum Materials Database"}, "ground_state": {"method": "r²SCAN", "program": "dft", "energy_above_hull_meV_per_atom": 88, "magnetic_order": "none"}, "notes_on_the_results": {"notes": ["The static permittivity is too unsure to count as a result. A vibration at Γ is imaginary, at 55i cm⁻¹, so in r²SCAN the crystal would distort, unless zero-point motion or heat holds it. The ions' response holds only at a minimum. Moving the atoms along the vibration at 55i cm⁻¹ would lower the space group to I4_1. From the electrons and the real vibrations alone, the static permittivity would be 139 in the plane of a and b and 16.6 along c, with a mean of 98.4. That leaves out a polar vibration that came out imaginary or at zero, so a real crystal's value may be far higher for a field along that vibration's dipole.", "The lowest optical vibration's kinetic energy is 49% Sn, 35% O and 16% Hf, and the highest one's 96% O.", "The structure's symmetry forbids piezoelectricity.", "The remaining notes are on the crystal's structure and ground state.", "Another structure of this formula, one from Alexandria in space group I4_1md, lies 38 meV per atom below the crystal."], "on_the_method": {"known_error": "In our tests against measurements, in r²SCAN, electronic permittivities under 5, in transition metals' compounds, were typically 10% off (4 crystals)."}}, "run_times": {"this_property": ["r²SCAN DFPT Γ-point phonons, permittivity and Born charges with their ground state (12 atoms, 75 k-points, further k-points of its own for the field's response): 33 s on 16 vCPUs (Intel Xeon)."]}}